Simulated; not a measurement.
{"formula": "K3Mn2SnBr9", "space_group": "P-3m1", "property": "electric field gradients and quadrupole couplings", "method": {"name": "r²SCAN+U+rVV10 (U = 1.7 eV on Mn)", "program": "dft", "known_error": "In our tests on 74 crystals, none a known magnet or with a U, 83 quadrupole couplings lay typically 10% from the measured ones, but small ones can be far off, and in four salts with nearly degenerate d orbitals Fe's Mössbauer splittings were mostly 1.6 to 3 times too large."}, "notes": ["The gradients are for atoms at rest. Vzz is the tensor's principal value of largest size. A coupling is the size of eQVzz/h, for the isotope's tabulated quadrupole moment Q (Stone, IAEA, INDC(NDS)-0833, 2021). A site's number counts its element's sites in the structure's order.", "Spin–orbit coupling is left out, which can move the gradients at and beside Sn. In our tests it moved some heavy elements' by next to nothing, and Bi's in Bi₂Se₃ by over half.", "The gradients are those of the magnetic state, whose order, uneven filling of the orbitals or slight distortion can give a site a gradient or an asymmetry that the structure's symmetry forbids. Where it makes a site's atoms differ, the largest is given. An NQR line leaves out the hyperfine field of that order, which would split it.", "The remaining notes are on the crystal's structure and ground state.", "In our tests on five chlorides and bromides, the gap in r²SCAN with a U was up to 1.5 eV too narrow.", "r²SCAN+U+rVV10 can choose the wrong magnetic order, or give one to a crystal that really has none."], "caution": "The crystal's structure or ground state is in some doubt; see the notes after the results.", "values": {"sites": {"K1": {"Vzz_1e21_V_per_m2": -0.16, "asymmetry": 0.0, "isotope": "39K", "quadrupole_coupling_size_MHz": 0.233, "highest_NQR_line_MHz": 0.117}, "K2": {"Vzz_1e21_V_per_m2": 0.15, "asymmetry": 0.0, "isotope": "39K", "quadrupole_coupling_size_MHz": 0.219, "highest_NQR_line_MHz": 0.109}, "Mn": {"Vzz_1e21_V_per_m2": 0.181, "asymmetry": 0.0, "isotope": "55Mn", "quadrupole_coupling_size_MHz": 1.45, "highest_NQR_line_MHz": 0.434}, "Sn": {"Vzz_1e21_V_per_m2": -1.45, "asymmetry": 0.0}, "Br1": {"Vzz_1e21_V_per_m2": 19.9, "asymmetry": 0.08, "Vzz_axis": "towards a neighbouring Mn", "isotope": "79Br", "quadrupole_coupling_size_MHz": 148, "highest_NQR_line_MHz": 74.3}, "Br2": {"Vzz_1e21_V_per_m2": 21.5, "asymmetry": 0.1, "Vzz_axis": "along its bonds to Mn and Sn", "isotope": "79Br", "quadrupole_coupling_size_MHz": 161, "highest_NQR_line_MHz": 80.5}}}, "structure": {"cell": {"a": 7.64, "c": 9.656}, "sites": [["K", "1a", 0, 0, 0], ["K", "2d", "1/3", "2/3", 0.2915], ["Mn", "2d", "1/3", "2/3", 0.841], ["Sn", "1b", 0, 0, 0.5], ["Br", "3e", 0.5, 0, 0], ["Br", "6i", 0.1705, 0.8295, 0.6854]], "relaxed_in": "r²SCAN+U+rVV10 (U = 1.7 eV on Mn)", "starting_structure": "a calculated one from the Alexandria database"}, "ground_state": {"method": "r²SCAN+U+rVV10", "program": "dft", "energy_above_hull_meV_per_atom": 79, "magnetic_order": "antiferromagnetic"}, "notes_on_the_results": {"notes": ["By Löwdin's projections, Br1's p orbital along the axis of Vzz holds 1.80 electrons, and the two across it 1.94 each on average; Br2's p orbital along the axis of Vzz holds 1.71 electrons, and the two across it 1.94 each on average. These counts move charge from anions to cations, so they compare only between sites with like neighbours, and to about 0.03 electron. In our tests such counts followed large changes of a gradient, but not always those of about 10%.", "The remaining notes are on the crystal's structure and ground state.", "In rougher runs, whose k-points may differ, another magnetic order lies only 2.3 meV per Mn above the one that is given, and has a gap in r²SCAN+U+rVV10 that is about 0.4 eV narrower."]}, "run_times": {"this_property": ["r²SCAN+U+rVV10 single point with electric field gradients (15 atoms, 100 k-points, spin-polarised): 41 s on 16 vCPUs (Intel Xeon).", "r²SCAN+U+rVV10 single point (15 atoms, 100 k-points, spin-polarised): 68 s on 16 vCPUs (Intel Xeon).", "Together these used 29 vCPU-minutes."]}}